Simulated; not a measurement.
{"formula": "CaCoGa2", "space_group": "Cmcm", "property": "magnetic ground state among collinear orders", "method": {"name": "r²SCAN", "program": "dft", "known_error": "On metals of V to Ni other than oxides and halides in our tests, it told rightly whether a magnet has a net moment or is an antiferromagnet in 82 of 96, made strong magnets' net moments 14% too large on average, and gave moments to 13 of 22 that have no magnetic order. Its competing phases and elements may have used any of our builds. Put on one zero, their energies agreed within 0.13 meV per atom in nine of ten, but about one magnetic run in fifty ended in another state."}, "notes": ["The moments are spins alone, and a site's is that within a sphere whose radius is about 0.4 of its atom's shortest bond.", "r²SCAN puts the magnetic metals Cr, Fe and Co too low in energy beside many of their compounds, so one that has been made can seem unstable, most of all where that element is among its competing phases.", "Plain r²SCAN's moments in the antiferromagnetic metals that we tested were about right where the measured ones are large, but 1 to 2 μB too high where those are about 2 μB or less. Plain r²SCAN also gives moments, small or large, to many metals that have no magnetic order."], "caution": "Some of these results are doubtful; see the notes after them.", "structure": {"cell": {"a": 4.014, "b": 10.526, "c": 6.86}, "sites": [["Ca", "4c", 0, 0.0551, 0.25], ["Co", "4c", 0, 0.7828, 0.25], ["Ga", "8f", 0, 0.3313, 0.059]], "relaxed_in": "r²SCAN", "starting_structure": "a calculated one from the Alexandria database"}, "values": {"magnetic_order": "antiferromagnetic", "kind_of_order_is_decided_in_this_method": true, "net_moment_μB_per_formula_unit": 0.0, "site_moments_μB": {"Co": [0.76, -0.76]}, "list_of_orders": [{"order": "spins opposed in all of the Co–Co pairs at 4.00 Å, half at 4.03 Å, half at 5.63 Å and half at 5.70 Å", "energy_meV_per_magnetic_atom": -5.3}, {"order": "the ground state's order (spins opposed in none of the Co–Co pairs at 4.00 Å, all at 4.03 Å, none at 5.63 Å and all at 5.70 Å)", "energy_meV_per_magnetic_atom": -3.7}, {"order": "spins opposed in all of the Co–Co pairs at 4.00 Å, half at 4.03 Å, half at 5.63 Å and none at 5.70 Å (0.5 μB on Co)", "energy_meV_per_magnetic_atom": -2.9}, {"order": "spins opposed in none of the Co–Co pairs at 4.00 Å, all at 4.03 Å, all at 5.63 Å and none at 5.70 Å", "energy_meV_per_magnetic_atom": -2.6}, {"order": "parallel spins (0.3 μB on Co)", "energy_meV_per_magnetic_atom": 0}]}, "ground_state": {"method": "r²SCAN", "program": "dft", "energy_above_hull_meV_per_atom": 125}, "notes_on_the_results": {"notes": ["By their coarse meshes of k-points, the list's energies can be several meV off.", "Spins are parallel out to 4.01 Å, and opposed in all of the Co–Co pairs at 4.03 Å and in none at 5.63 Å. The spins form alternating (001) layers, 3.4 Å apart. DFT often gives a metal weak moments that the real one lacks, so this one's may not be real.", "This is the lowest state found from 11 collinear starts. The list's distances and energies, per Co, are from rougher runs with fewer k-points, on the structure relaxed from parallel spins. With the two compared states relaxed and with the full k-points, this state lies 7.8 meV per Co below parallel spins. The order that is lowest in the list ends 1.1 meV per Co above this one. The list leaves out further states, from +0.5 up."]}}